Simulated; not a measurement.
{"formula": "ZnNi4O5", "space_group": "C2/m", "property": "refractive index and optical absorption", "method": {"name": "r²SCAN+U by independent particles, moved to HSE06's gap, without excitons, local fields, phonons or spin–orbit coupling", "program": "dft", "known_error": "We have no test on magnets, and in our tests on 54 other crystals with direct gaps over 1.2 eV, it missed the refractive index measured below the gap by 3% on average."}, "notes": ["In a magnet one shift for all transitions is crude, and those within an ion's own shell, which colour many such crystals, are missing.", "The onsets share the error of HSE06's gap. In our tests on 44 magnetic insulators of 3d metals, HSE06 missed the measured gap, mostly an edge of absorption, by 0.7 eV on average, and was usually too wide.", "The remaining notes are on the crystal's structure and ground state.", "In our tests on oxides of divalent Mn or Ni, the gap in r²SCAN with a U was mostly too narrow, by up to 1.8 eV.", "r²SCAN+U can choose the wrong magnetic order, or give one to a crystal that really has none."], "values": {"refractive_index_at_long_wavelengths": 2.16, "electronic_permittivity": 4.67, "refractive_index_at_589_nm": 2.22, "birefringence_at_long_wavelengths": 0.002, "birefringence_at_589_nm": 0.002, "abbe_number": 25, "onset_of_direct_absorption_at_1_per_μm_eV": 4.66, "onset_above_band_gap_eV": 0.75, "onset_of_direct_absorption_at_10_per_μm_eV": 4.98, "direct_absorption_at_589_nm_per_μm": 0, "efficiency_of_an_ideal_solar_cell_0.5_μm_thick_by_direct_absorption_percent": 0.0}, "structure": {"cell": {"a": 9.851, "b": 2.973, "c": 7.268, "beta": 119.47}, "sites": [["Zn", "2a", 0, 0, 0], ["Ni", "4i", 0.2002, 0, 0.7989], ["Ni", "4i", 0.4004, 0, 0.5996], ["O", "2c", 0, 0, 0.5], ["O", "4i", 0.2009, 0, 0.3021], ["O", "4i", 0.3989, 0, 0.1022]], "relaxed_in": "r²SCAN+U (U = 2.4 eV on Ni)", "starting_structure": "a calculated one from the Materials Project"}, "ground_state": {"method": "r²SCAN+U", "program": "dft", "energy_above_hull_meV_per_atom": 25, "magnetic_order": "antiferromagnetic"}, "notes_on_the_results": {"notes": ["Every transition is moved up by 1.06 eV, which makes the least direct gap 3.97 eV, as in HSE06. The band gap in HSE06 is 3.90 eV, and without phonons nothing is absorbed between the two.", "The transition across r²SCAN+U's least direct gap is forbidden or nearly so: its Kane energy 2|p|²/m is under 0.01 eV. The first transition at that point whose mean Kane energy is 1 eV or more lies 1.46 eV higher.", "Direct absorption that is under 1 per μm, but can still matter in a thick piece, begins at the least direct gap of 3.97 eV.", "The polarisations' onsets lie close together: their spread, from where one reaches 1 per μm to where all do, is 0.02 eV.", "Up to 11 eV, the mean ε₂, smoothed, has a peak of 9.5 at 5.8 eV."]}, "run_times": {"this_property": ["HSE06 single point with band energies (20 atoms, 60 k-points, bands at 5 k-points, spin-polarised): 5.5 min on 16 vCPUs (AMD EPYC).", "r²SCAN+U single point with independent-particle optics, 2 runs (20 atoms, 225 k-points, spin-polarised): 36 s (1 k-point for the optics, 69 empty bands) and 18 min (87 empty bands) on 16 vCPUs (AMD EPYC).", "Together these used 6.3 vCPU-hours."]}}